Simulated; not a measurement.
{"formula": "SrCuO2", "space_group": "Cmcm", "property": "lattice thermal conductivity", "of": {"temperature_K": 300}, "method": {"name": "the phonons' Boltzmann equation with three-phonon, four-phonon and isotope scattering but none by spins, and wave-like tunnelling between branches, on forces from r²SCAN", "program": "The DFT code, phono3py 4.13 and FourPhonon 1.3, with our own scripts for the force constants", "known_error": "In our test of r²SCAN near 300 K on 44 crystals that are bonded in three dimensions, it lay typically 13% above single crystals' measured values and 50% above polycrystals', and one in ten was off by a factor of 2. None of those was a metal or a magnet, or held hydrogen."}, "notes": ["The crystal is taken as perfectly ordered, and any mixing of its elements on one kind of site, as in a solid solution, would usually lower the conductivity, and greatly if their masses differ widely.", "The conductivity is a mean over directions, for the perfect lattice as it is at 0 K, whether or not that survives to this temperature.", "The force constants were fitted to the forces in 68 randomly displaced supercells, with Born charges found by perturbation theory with PBEsol+U, on the crystal as relaxed in that.", "The strongest bonds set the cubic forces' share, which says little of a loosely held atom.", "The carriers' medians are weighted by the heat that each mode carries, and that of the free path needn't be the product of the other two. These medians follow whichever modes still carry the heat, so more scattering can raise them.", "The carriers' speed along a direction is only its part that way, and the figures that name no direction are of the mean.", "Branches are counted from the lowest at each wavevector.", "The phonons' mesh has 1,350 wavevectors, and a listed mode's share of the heat is that of all its equivalent wavevectors together. The modes nearest Γ also stand for the longer waves that the mesh misses, so their shares, and those of the lowest frequencies, depend on the mesh.", "Tunnelling between branches is in the conductivity, and is left out of the shares of the heat and of the medians. Tunnelling isn't calculated again for any figure in grains, with one isotope or without four-phonon scattering.", "The grains' walls are taken to scatter every phonon.", "The heat capacity and the diffusivity too are the vibrations' alone.", "Wavevectors q are in the reciprocal axes of the conventional cell.", "The remaining notes are on the crystal's structure and ground state.", "r²SCAN can choose the wrong magnetic order, or give one to a crystal that really has none."], "caution": "The crystal's structure or ground state is in some doubt; see the notes after the results.", "values": {"conductivity_W_per_m_K": 7.6, "conductivity_by_axis_W_per_m_K": {"a": 5.0, "b": 6.5, "c": 11}, "isotopically_pure_conductivity_W_per_m_K": 7.6, "conductivity_in_100_nm_grains_W_per_m_K": 4.9, "lattice_thermal_diffusivity_mm2_per_s": 3.1, "isochoric_heat_capacity_MJ_per_m3_K": 2.45, "heat_carriers": {"median_free_path_nm": 32, "median_speed_km_per_s": 3.2, "median_lifetime_ps": 9.6, "percent_of_heat_capacity_that_carries_half_the_heat": 0.92}, "heat_carriers_along_the_best_direction": {"median_speed_km_per_s": 2.7, "median_lifetime_ps": 7.8, "percent_of_heat_capacity_that_carries_half_the_heat": 0.83}, "heat_carriers_along_the_worst_direction": {"median_speed_km_per_s": 2.0, "median_lifetime_ps": 8.7, "percent_of_heat_capacity_that_carries_half_the_heat": 0.68}, "frequency_below_which_heat_is_carried_cm-1": {"50%": 65, "90%": 194}, "percent_of_heat_by_frequency_cm-1": {"0 to 50": 35, "50 to 100": 35, "100 to 150": 15, "150 to 200": 5, "200 to 250": 2, "250 to 300": 2, "over 300": 5}, "percent_of_heat_by_branch": {"1": 23, "2": 30, "3": 21, "4": 6, "5": 5, "6": 1, "7 to 24": 14}, "modes_that_carry_the_most_heat": [{"branch": 2, "at": "q = (0, 0, 1/15)", "equivalent_wavevectors": 2, "frequency_cm-1": 21, "speed_km_per_s": 3.8, "lifetime_ps": 300, "percent_of_heat": 5.1}, {"branch": 2, "at": "q = (0, 1/3, 0)", "equivalent_wavevectors": 2, "frequency_cm-1": 26, "speed_km_per_s": 3.8, "lifetime_ps": 180, "percent_of_heat": 4.0}, {"branch": 1, "at": "q = (1/15, 0, 1/15)", "equivalent_wavevectors": 4, "frequency_cm-1": 24, "speed_km_per_s": 3.4, "lifetime_ps": 130, "percent_of_heat": 3.4}, {"branch": 3, "at": "q = (0, 1/3, 1/15)", "equivalent_wavevectors": 4, "frequency_cm-1": 61, "speed_km_per_s": 6.6, "lifetime_ps": 26, "percent_of_heat": 2.8}, {"branch": 3, "at": "q = (1/15, 1/3, 1/15)", "equivalent_wavevectors": 8, "frequency_cm-1": 63, "speed_km_per_s": 6.1, "lifetime_ps": 16, "percent_of_heat": 2.6}, {"branch": 3, "at": "q = (1/15, 1/3, 0)", "equivalent_wavevectors": 4, "frequency_cm-1": 50, "speed_km_per_s": 5.9, "lifetime_ps": 21, "percent_of_heat": 1.8}, {"branch": 3, "at": "q = (1/15, 0, 0)", "equivalent_wavevectors": 2, "frequency_cm-1": 29, "speed_km_per_s": 4.6, "lifetime_ps": 61, "percent_of_heat": 1.7}, {"branch": 3, "at": "q = (0, 1/3, 0)", "equivalent_wavevectors": 2, "frequency_cm-1": 47, "speed_km_per_s": 6.7, "lifetime_ps": 21, "percent_of_heat": 1.5}], "heat_capacity_weighted_anharmonic_linewidth_percent_of_frequency": 2.3, "cubic_forces_at_classical_thermal_displacements_percent_of_harmonic": 18, "four_phonon_percent_of_heat_carrying_phonons_scattering": 5, "tunnelling_percent_of_conductivity": 3}, "structure": {"cell": {"a": 3.591, "b": 16.222, "c": 3.913}, "sites": [["Sr", "4c", 0, 0.168, 0.25], ["Cu", "4c", 0, 0.4384, 0.25], ["O", "4c", 0, 0.321, 0.25], ["O", "4c", 0, 0.5553, 0.25]], "relaxed_in": "r²SCAN", "starting_structure": "a calculated one from the Materials Project"}, "ground_state": {"method": "r²SCAN", "program": "dft", "energy_above_hull_meV_per_atom": 0, "magnetic_order": "antiferromagnetic"}, "notes_on_the_results": {"notes": ["The forces are those of its antiferromagnetic order at 0 K. Its spins then have less symmetry than the crystal, so the fit averages the force constants over their domains, and misses the harmonic forces by 2.4%. Heat that the spins carry is left out, and so is their scattering of phonons. In our test at 300 K, MnF₂, MnO and MnTe, and NiO and Fe₂O₃ with a U, came out at 0.7 to 1.4 times their measured conductivities, but Cr₂O₃ at 3.4 times.", "The conductivity would be 6% higher without four-phonon scattering, and 2% lower in the relaxation-time approximation.", "Our own correction for the longest sound waves, which phono3py's mesh samples poorly, gives 12% of the conductivity.", "A separate calculation of its harmonic spectrum, by frozen waves, found no imaginary mode at its own wavevectors.", "The remaining notes are on the crystal's structure and ground state.", "Without a U, the gap in r²SCAN of a compound with moments on an open d shell can be several times too narrow."]}, "run_times": {"this_property": ["Drawing of randomly displaced supercells: 1 s on 4 vCPUs (Intel Xeon).", "r²SCAN single point, 72 runs (spin-polarised): from 42 s (48 atoms, 9 k-points) to 10 min (80 atoms, 18 k-points) on 16 vCPUs, summing to 2.3 h.", "PBEsol+U single point, 4 runs (16 atoms, spin-polarised): from 7 s (24 k-points, light settings) to 39 s (60 k-points) on 4 vCPUs (AMD EPYC), summing to 81 s.", "PBEsol+U single point (16 atoms, 196 k-points, spin-polarised): 32 s on 16 vCPUs (AMD EPYC).", "PBEsol+U search for the lowest filling of the orbitals, 2 runs (16 atoms, 12 k-points, spin-polarised, light settings): 8 to 9 s each on 4 vCPUs (AMD EPYC).", "PBEsol+U relaxation (16 atoms, 60 k-points, spin-polarised, 8 steps): 66 s on 16 vCPUs (AMD EPYC).", "PBEsol+U single point with band energies, 3 runs (16 atoms, 196 k-points, spin-polarised): from 25 s (bands at 86 k-points) to 38 s (bands at 191 k-points) on 16 vCPUs (AMD EPYC), summing to 92 s.", "PBEsol+U DFPT permittivity and Born charges with their ground state (16 atoms, 120 k-points, 480-point k-mesh for the field's response in a reduced basis, spin-polarised): 3.7 min on 32 vCPUs (AMD EPYC).", "phono3py and FourPhonon, phonon Boltzmann transport with three-phonon scattering and randomly sampled four-phonon processes, after a fit of force constants to given forces (8 atoms, 1,350 three-phonon q-points): 4.2 min on 16 vCPUs (AMD EPYC).", "Together these used 41 vCPU-hours."]}}